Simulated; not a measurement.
{"formula": "Ti3Pd4Zn2", "space_group": "C2/m", "property": "electric field gradients and quadrupole couplings", "method": {"name": "r²SCAN", "program": "our DFT code", "known_error": "In our tests on 74 crystals, none a known magnet or with a U, 83 quadrupole couplings lay typically 10% from the measured ones, but small ones can be far off, and in four salts with nearly degenerate d orbitals Fe's Mössbauer splittings were mostly 1.6 to 3 times too large."}, "notes": ["The gradients are for atoms at rest. Vzz is the tensor's principal value of largest size. A coupling is the size of eQVzz/h, for the isotope's tabulated quadrupole moment Q (Stone, IAEA, INDC(NDS)-0833, 2021). A site's number counts its element's sites in the structure's order.", "The gradients are those of the magnetic state, whose order, uneven filling of the orbitals or slight distortion can give a site a gradient or an asymmetry that the structure's symmetry forbids. Where it makes a site's atoms differ, the largest is given. An NQR line leaves out the hyperfine field of that order, which would split it.", "The remaining notes are on the crystal's structure and ground state.", "r²SCAN can give a metal moments that are too large, or that the real one lacks, and can choose the wrong order."], "caution": "Some of these results are doubtful; see the notes after them.", "structure": {"cell": {"a": 8.369, "b": 4.004, "c": 8.229, "beta": 103.89}, "sites": [["Ti", "2a", 0, 0, 0], ["Ti", "4i", 0.326, 0, 0.4292], ["Pd", "4i", -0.0038, 0, 0.3279], ["Pd", "4i", 0.3338, 0, 0.1038], ["Zn", "4i", 0.3387, 0, 0.7782]], "relaxed_in": "r²SCAN", "starting_structure": "a calculated one from the Alexandria database"}, "values": {"sites": {"Ti1": {"Vzz_1e21_V_per_m2": 1.21, "asymmetry": 0.26, "isotope": "49Ti", "quadrupole_coupling_size_MHz": 7.25, "highest_NQR_line_MHz": 1.54}, "Ti2": {"Vzz_1e21_V_per_m2": -1.01, "asymmetry": 0.56, "isotope": "49Ti", "quadrupole_coupling_size_MHz": 6.04, "highest_NQR_line_MHz": 1.25}, "Pd1": {"Vzz_1e21_V_per_m2": -2.24, "asymmetry": 0.22, "isotope": "105Pd", "quadrupole_coupling_size_MHz": 35.7, "highest_NQR_line_MHz": 10.6}, "Pd2": {"Vzz_1e21_V_per_m2": -1.5, "asymmetry": 0.0, "isotope": "105Pd", "quadrupole_coupling_size_MHz": 23.9, "highest_NQR_line_MHz": 7.17}, "Zn": {"Vzz_1e21_V_per_m2": 0.79, "asymmetry": 0.82, "Vzz_axis": "along b", "isotope": "67Zn", "quadrupole_coupling_size_MHz": 2.34, "highest_NQR_line_MHz": 0.637}}}, "ground_state": {"method": "r²SCAN", "program": "our DFT code", "energy_above_hull_meV_per_atom": 23, "magnetic_order": "antiferromagnetic"}, "notes_on_the_results": {"notes": ["The gradient at Pd1 and Pd2 is what is left of large parts that cancel. In our repeats of gradients over 0.3 × 10²¹ V/m² that passed our other checks, our DFT code's and VASP's sizes differed by over a quarter at 3 of 36 sites of Pd and 12 of 55 of Pt.", "At Ti1, Ti2, Pd1 and Pd2, a coarser mesh of k-points may change the gradient by up to a quarter, or by 0.04 × 10²¹ V/m² where it is small.", "Where the asymmetry is near 1, Vzz's sign and axis say little."]}, "run_times": {"this_property": ["Our DFT code, r²SCAN single point with electric field gradients, 2 runs (18 atoms, spin-polarised): 72 s (405 k-points) and 2.4 min (768 k-points) on 16 vCPUs (AMD EPYC)."]}}